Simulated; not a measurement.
{"material": "amorphous Si₀.₆Ge₀.₄O₁.₄₅N₀.₃₆ on GaN", "family": "amorphous insulators on GaN and silicon carbide", "design": {"channel": "GaN", "host": "Si", "guest": "Ge", "share": 0.4, "nitrogen": 0.2}, "what": "one periodic stack of amorphous Si₀.₆Ge₀.₄O₁.₄₅N₀.₃₆ and GaN(0001), with two interfaces", "formula": "Ga120Ge18H18N138O72Si27", "method": "Quenched from the melt with the learned potential PET-MAD, and partly relaxed in r²SCAN with the channel's inner planes held. The barriers use this stack's line-up, HSE06 edges for the channel, and dielectric-dependent PBE0 edges for the vibrating glass. The channel is two mirrored halves, whose backs are capped with hydrogen and face each other across a gap.", "check_against_measurements": {"summary": "Barriers for holes were compared with 18 photoemission values from three groups, mostly of simple oxides on GaN. A change of insulator within one group's values was 0.63 eV off, against 1.03 eV for predicting no change, but among the metal oxides alone it was hardly better than predicting no change. Barriers for electrons failed the same check (1.6 eV off, no better than no change), and oxynitrides, the interface's own dipole and the other properties are unchecked.", "properties": {"barrier for holes": {"bar": "missed, with an error in a change of 0.63 eV, where 0.5 was allowed and predicting no change gives 1.03", "least_change_taken_as_resolved": "0.65 eV"}}, "failed": {"barrier for electrons": "an error in a change of 1.63 eV, against a bar of 0.50 and 1.60 for predicting no change"}}, "known_limit": "Against 12 measured cases on GaN and SiC, ten of this method's conduction edges were within about 0.8 eV, as often high as low. MgO's was about 3 eV too low, and that of an oxide of Al and Ti 1.5 eV too high. So a change in the barrier for electrons between insulators was no better than predicting none.", "caveats": ["By our own rule, a cell is partly crystallised if its cations' strongest Bragg peak is over half a perfect crystal's. Glassy ones have 0.15 to 0.4 of it, and some lie between.", "The hybrid's gaps of these glasses can miss those of real films by about 2 eV either way. Silica's is 9.9 eV against a measured 8.9 (Afanas'ev and Stesmans, 2000), and MgO's barriers on GaN are 2.3 eV for holes and 0.1 for electrons, against a measured 1.2 and 2.8 (Supardan and colleagues, 2019)."], "against_photoemission": "This very pair wasn't compared. In the check's SiO₂ on GaN, the barrier for holes is within 0.1 eV of the median of 2 series of measurements (whose values span 1.2 eV). Nitrogen moves the valence edge, and this design may miss by another amount.", "quench_ps": 13.8, "partly_crystallised": false, "strongest_bragg_peak_of_the_cations": 0.168, "barriers_ev": {"electrons": null, "holes": null}, "r2scan_gap_at_one_k_point_ev": 0.009, "largest_force_left_ev_angstrom": 0.635, "structure_from_learned_potential": {"lattice_angstrom": [[9.567, 5.524, 0.0], [-9.567, 5.524, 0.0], [0.0, 0.0, 49.025]], "sites_fractional": [["Ga", 0.0014, 0.5098, 0.5728], ["Ga", 0.1792, 0.8415, 0.5721], ["Ga", 0.0108, 0.011, 0.5713], ["Ga", 0.1686, 0.3433, 0.5699], ["Ga", 0.3377, 0.6699, 0.5705], ["Ga", 0.3359, 0.1645, 0.5673], ["Ga", 0.5049, 0.507, 0.5725], ["Ga", 0.6677, 0.8387, 0.5741], ["Ga", 0.5058, 0.0024, 0.5703], ["Ga", 0.6619, 0.3376, 0.5726], ["Ga", 0.8347, 0.671, 0.5755], ["Ga", 0.839, 0.1735, 0.571], ["N", 0.17, 0.6708, 0.5587], ["N", 0.3415, 0.9993, 0.5562], ["N", 0.17, 0.1752, 0.5579], ["N", 0.3395, 0.5043, 0.5593], ["N", 0.5069, 0.8365, 0.5579], ["N", 0.4982, 0.3391, 0.5583], ["N", 0.6711, 0.6734, 0.5606], ["N", 0.8391, 0.0045, 0.5604], ["N", 0.6717, 0.1738, 0.5604], ["N", 0.8303, 0.5044, 0.5602], ["N", 0.0065, 0.8394, 0.5621], ["N", 0.9988, 0.3416, 0.5585], ["Ga", 0.1669, 0.6669, 0.5192], ["Ga", 0.3341, 0.9985, 0.5176], ["Ga", 0.1664, 0.1676, 0.5182], ["Ga", 0.3349, 0.5008, 0.5189], ["Ga", 0.5012, 0.8336, 0.5188], ["Ga", 0.5005, 0.335, 0.5186], ["Ga", 0.6677, 0.668, 0.52], ["Ga", 0.8333, 0.9998, 0.5195], ["Ga", 0.6671, 0.1678, 0.5194], ["Ga", 0.833, 0.5008, 0.52], ["Ga", 0.0007, 0.8333, 0.52], ["Ga", 0.9993, 0.3348, 0.5188], ["N", 0.0, 0.5, 0.5063], ["N", 0.1667, 0.8333, 0.5063], ["N", 0.0, 0.0, 0.5063], ["N", 0.1667, 0.3333, 0.5063], ["N", 0.3333, 0.6667, 0.5063], ["N", 0.3333, 0.1667, 0.5063], ["N", 0.5, 0.5, 0.5063], ["N", 0.6667, 0.8333, 0.5063], ["N", 0.5, 0.0, 0.5063], ["N", 0.6667, 0.3333, 0.5063], ["N", 0.8333, 0.6667, 0.5063], ["N", 0.8333, 0.1667, 0.5063], ["Ga", 0.0, 0.5, 0.4664], ["Ga", 0.1667, 0.8333, 0.4664], ["Ga", 0.0, 0.0, 0.4664], ["Ga", 0.1667, 0.3333, 0.4664], ["Ga", 0.3333, 0.6667, 0.4664], ["Ga", 0.3333, 0.1667, 0.4664], ["Ga", 0.5, 0.5, 0.4664], ["Ga", 0.6667, 0.8333, 0.4664], ["Ga", 0.5, 0.0, 0.4664], ["Ga", 0.6667, 0.3333, 0.4664], ["Ga", 0.8333, 0.6667, 0.4664], ["Ga", 0.8333, 0.1667, 0.4664], ["N", 0.1667, 0.6667, 0.4533], ["N", 0.3333, 1.0, 0.4533], ["N", 0.1667, 0.1667, 0.4533], ["N", 0.3333, 0.5, 0.4533], ["N", 0.5, 0.8333, 0.4533], ["N", 0.5, 0.3333, 0.4533], ["N", 0.6667, 0.6667, 0.4533], ["N", 0.8333, 1.0, 0.4533], ["N", 0.6667, 0.1667, 0.4533], ["N", 0.8333, 0.5, 0.4533], ["N", 0.0, 0.8333, 0.4533], ["N", 1.0, 0.3333, 0.4533], ["Ga", 0.1667, 0.6667, 0.4134], ["Ga", 0.3333, 1.0, 0.4134], ["Ga", 0.1667, 0.1667, 0.4134], ["Ga", 0.3333, 0.5, 0.4134], ["Ga", 0.5, 0.8333, 0.4134], ["Ga", 0.5, 0.3333, 0.4134], ["Ga", 0.6667, 0.6667, 0.4134], ["Ga", 0.8333, 1.0, 0.4134], ["Ga", 0.6667, 0.1667, 0.4134], ["Ga", 0.8333, 0.5, 0.4134], ["Ga", 0.0, 0.8333, 0.4134], ["Ga", 1.0, 0.3333, 0.4134], ["N", 0.0, 0.5, 0.4003], ["N", 0.1667, 0.8333, 0.4003], ["N", 0.0, 0.0, 0.4003], ["N", 0.1667, 0.3333, 0.4003], ["N", 0.3333, 0.6667, 0.4003], ["N", 0.3333, 0.1667, 0.4003], ["N", 0.5, 0.5, 0.4003], ["N", 0.6667, 0.8333, 0.4003], ["N", 0.5, 0.0, 0.4003], ["N", 0.6667, 0.3333, 0.4003], ["N", 0.8333, 0.6667, 0.4003], ["N", 0.8333, 0.1667, 0.4003], ["Ga", 0.0, 0.5, 0.3604], ["Ga", 0.1667, 0.8333, 0.3604], ["Ga", 0.0, 0.0, 0.3604], ["Ga", 0.1667, 0.3333, 0.3604], ["Ga", 0.3333, 0.6667, 0.3604], ["Ga", 0.3333, 0.1667, 0.3604], ["Ga", 0.5, 0.5, 0.3604], ["Ga", 0.6667, 0.8333, 0.3604], ["Ga", 0.5, 0.0, 0.3604], ["Ga", 0.6667, 0.3333, 0.3604], ["Ga", 0.8333, 0.6667, 0.3604], ["Ga", 0.8333, 0.1667, 0.3604], ["N", 0.1667, 0.6667, 0.3473], ["N", 0.3333, 1.0, 0.3473], ["N", 0.1667, 0.1667, 0.3473], ["N", 0.3333, 0.5, 0.3473], ["N", 0.5, 0.8333, 0.3473], ["N", 0.5, 0.3333, 0.3473], ["N", 0.6667, 0.6667, 0.3473], ["N", 0.8333, 1.0, 0.3473], ["N", 0.6667, 0.1667, 0.3473], ["N", 0.8333, 0.5, 0.3473], ["N", 0.0, 0.8333, 0.3473], ["N", 1.0, 0.3333, 0.3473], ["H", 0.3333, 1.0, 0.3265], ["H", 0.1667, 0.1667, 0.3265], ["H", 0.3333, 0.5, 0.3265], ["H", 0.5, 0.8333, 0.3265], ["H", 0.6667, 0.6667, 0.3265], ["H", 0.6667, 0.1667, 0.3265], ["H", 0.8333, 0.5, 0.3265], ["H", 0.0, 0.8333, 0.3265], ["H", 1.0, 0.3333, 0.3265], ["Ga", 0.9985, 0.4987, 0.998], ["Ga", 0.166, 0.8276, 0.0069], ["Ga", 0.0021, 0.0002, 0.0013], ["Ga", 0.1752, 0.3351, 0.9996], ["Ga", 0.3402, 0.6711, 0.9951], ["Ga", 0.3399, 0.1622, 0.0032], ["Ga", 0.5076, 0.4978, 0.9991], ["Ga", 0.6688, 0.8297, 0.0047], ["Ga", 0.5053, 0.9969, 0.0052], ["Ga", 0.6706, 0.33, 0.0033], ["Ga", 0.8339, 0.6632, 0.9987], ["Ga", 0.8286, 0.1602, 0.9984], ["N", 0.1711, 0.6625, 0.0118], ["N", 0.3337, 0.9943, 0.0144], ["N", 0.1722, 0.1679, 0.0121], ["N", 0.3392, 0.5031, 0.0108], ["N", 0.498, 0.8238, 0.0146], ["N", 0.5024, 0.3307, 0.0143], ["N", 0.6686, 0.6619, 0.0138], ["N", 0.837, 0.0006, 0.0143], ["N", 0.6708, 0.1636, 0.0157], ["N", 0.8379, 0.5025, 0.0135], ["N", 0.0005, 0.8308, 0.0132], ["N", 0.0024, 0.3299, 0.0095], ["Ga", 0.1678, 0.6637, 0.0529], ["Ga", 0.3341, 0.0003, 0.0548], ["Ga", 0.1669, 0.1674, 0.0532], ["Ga", 0.3351, 0.5017, 0.0519], ["Ga", 0.4986, 0.8302, 0.0539], ["Ga", 0.5011, 0.3343, 0.0538], ["Ga", 0.6668, 0.665, 0.0534], ["Ga", 0.8338, 0.0013, 0.0536], ["Ga", 0.6685, 0.167, 0.0544], ["Ga", 0.8347, 0.5014, 0.053], ["Ga", 0.9979, 0.8323, 0.0537], ["Ga", 0.9996, 0.3324, 0.0519], ["N", 0.0, 0.5, 0.066], ["N", 0.1667, 0.8333, 0.066], ["N", 0.0, 0.0, 0.066], ["N", 0.1667, 0.3333, 0.066], ["N", 0.3333, 0.6667, 0.066], ["N", 0.3333, 0.1667, 0.066], ["N", 0.5, 0.5, 0.066], ["N", 0.6667, 0.8333, 0.066], ["N", 0.5, 0.0, 0.066], ["N", 0.6667, 0.3333, 0.066], ["N", 0.8333, 0.6667, 0.066], ["N", 0.8333, 0.1667, 0.066], ["Ga", 0.0, 0.5, 0.106], ["Ga", 0.1667, 0.8333, 0.106], ["Ga", 0.0, 0.0, 0.106], ["Ga", 0.1667, 0.3333, 0.106], ["Ga", 0.3333, 0.6667, 0.106], ["Ga", 0.3333, 0.1667, 0.106], ["Ga", 0.5, 0.5, 0.106], ["Ga", 0.6667, 0.8333, 0.106], ["Ga", 0.5, 0.0, 0.106], ["Ga", 0.6667, 0.3333, 0.106], ["Ga", 0.8333, 0.6667, 0.106], ["Ga", 0.8333, 0.1667, 0.106], ["N", 0.1667, 0.6667, 0.119], ["N", 0.3333, 1.0, 0.119], ["N", 0.1667, 0.1667, 0.119], ["N", 0.3333, 0.5, 0.119], ["N", 0.5, 0.8333, 0.119], ["N", 0.5, 0.3333, 0.119], ["N", 0.6667, 0.6667, 0.119], ["N", 0.8333, 1.0, 0.119], ["N", 0.6667, 0.1667, 0.119], ["N", 0.8333, 0.5, 0.119], ["N", 0.0, 0.8333, 0.119], ["N", 1.0, 0.3333, 0.119], ["Ga", 0.1667, 0.6667, 0.1589], ["Ga", 0.3333, 1.0, 0.1589], ["Ga", 0.1667, 0.1667, 0.1589], ["Ga", 0.3333, 0.5, 0.1589], ["Ga", 0.5, 0.8333, 0.1589], ["Ga", 0.5, 0.3333, 0.1589], ["Ga", 0.6667, 0.6667, 0.1589], ["Ga", 0.8333, 1.0, 0.1589], ["Ga", 0.6667, 0.1667, 0.1589], ["Ga", 0.8333, 0.5, 0.1589], ["Ga", 0.0, 0.8333, 0.1589], ["Ga", 1.0, 0.3333, 0.1589], ["N", 0.0, 0.5, 0.172], ["N", 0.1667, 0.8333, 0.172], ["N", 0.0, 0.0, 0.172], ["N", 0.1667, 0.3333, 0.172], ["N", 0.3333, 0.6667, 0.172], ["N", 0.3333, 0.1667, 0.172], ["N", 0.5, 0.5, 0.172], ["N", 0.6667, 0.8333, 0.172], ["N", 0.5, 0.0, 0.172], ["N", 0.6667, 0.3333, 0.172], ["N", 0.8333, 0.6667, 0.172], ["N", 0.8333, 0.1667, 0.172], ["Ga", 0.0, 0.5, 0.2119], ["Ga", 0.1667, 0.8333, 0.2119], ["Ga", 0.0, 0.0, 0.2119], ["Ga", 0.1667, 0.3333, 0.2119], ["Ga", 0.3333, 0.6667, 0.2119], ["Ga", 0.3333, 0.1667, 0.2119], ["Ga", 0.5, 0.5, 0.2119], ["Ga", 0.6667, 0.8333, 0.2119], ["Ga", 0.5, 0.0, 0.2119], ["Ga", 0.6667, 0.3333, 0.2119], ["Ga", 0.8333, 0.6667, 0.2119], ["Ga", 0.8333, 0.1667, 0.2119], ["N", 0.1667, 0.6667, 0.225], ["N", 0.3333, 1.0, 0.225], ["N", 0.1667, 0.1667, 0.225], ["N", 0.3333, 0.5, 0.225], ["N", 0.5, 0.8333, 0.225], ["N", 0.5, 0.3333, 0.225], ["N", 0.6667, 0.6667, 0.225], ["N", 0.8333, 1.0, 0.225], ["N", 0.6667, 0.1667, 0.225], ["N", 0.8333, 0.5, 0.225], ["N", 0.0, 0.8333, 0.225], ["N", 1.0, 0.3333, 0.225], ["H", 0.3333, 1.0, 0.2458], ["H", 0.1667, 0.1667, 0.2458], ["H", 0.3333, 0.5, 0.2458], ["H", 0.5, 0.8333, 0.2458], ["H", 0.6667, 0.6667, 0.2458], ["H", 0.6667, 0.1667, 0.2458], ["H", 0.8333, 0.5, 0.2458], ["H", 0.0, 0.8333, 0.2458], ["H", 1.0, 0.3333, 0.2458], ["O", 0.3435, 0.7193, 0.9003], ["Si", 0.3964, 0.5547, 0.8276], ["Si", 0.2337, 0.1311, 0.625], ["N", 0.8121, 0.6807, 0.9604], ["N", 0.8253, 0.6744, 0.615], ["O", 0.5114, 0.9717, 0.9689], ["O", 0.1242, 0.4502, 0.9252], ["O", 0.6593, 0.6289, 0.9154], ["O", 0.8298, 0.7726, 0.8729], ["O", 0.9838, 0.4462, 0.719], ["O", 0.7872, 0.112, 0.9615], ["O", 0.8631, 0.1541, 0.6118], ["Si", 0.9586, 0.1033, 0.6749], ["N", 0.7469, 0.451, 0.7101], ["Si", 0.5269, 0.623, 0.6883], ["O", 0.3194, 0.909, 0.9306], ["O", 0.4183, 0.6522, 0.6706], ["Si", 0.9767, 0.5574, 0.7835], ["O", 0.2516, 0.3673, 0.9574], ["Si", 0.1347, 0.5835, 0.7163], ["Ge", 0.7443, 0.7863, 0.8223], ["O", 0.2267, 0.8345, 0.61], ["N", 0.0568, 0.0771, 0.8781], ["Si", 0.1906, 0.0654, 0.6871], ["O", 0.5417, 0.7001, 0.8232], ["Si", 0.3908, 0.8051, 0.93], ["N", 0.3376, 0.6694, 0.9548], ["Ge", 0.3976, 0.3399, 0.7225], ["Si", 0.1897, 0.8825, 0.7332], ["Si", 0.644, 0.973, 0.9541], ["O", 0.4053, 0.833, 0.7057], ["Si", 0.3365, 0.7348, 0.6785], ["Si", 0.7117, 0.3058, 0.9364], ["O", 0.388, 0.4149, 0.8149], ["O", 0.4098, 0.6729, 0.7696], ["Ge", 0.0364, 0.1314, 0.8446], ["O", 0.0565, 0.2299, 0.654], ["O", 0.826, 0.9911, 0.6577], ["O", 0.6573, 0.6766, 0.6655], ["O", 0.8526, 0.4526, 0.7625], ["O", 0.0264, 0.0198, 0.6885], ["Si", 0.9281, 0.7934, 0.7659], ["O", 0.4886, 0.4672, 0.6965], ["N", 0.6768, 0.8432, 0.6137], ["O", 0.1295, 0.7183, 0.7287], ["O", 0.2876, 0.0788, 0.6005], ["O", 0.1791, 0.1433, 0.8251], ["N", 0.6638, 0.1378, 0.6501], ["Ge", 0.0836, 0.6452, 0.8761], ["O", 0.1332, 0.6071, 0.7736], ["O", 0.1739, 0.6249, 0.6843], ["N", 0.3728, 0.4193, 0.7515], ["Ge", 0.8407, 0.8519, 0.9511], ["N", 0.4274, 0.0426, 0.8735], ["O", 0.5697, 0.3705, 0.6581], ["Si", 0.6673, 0.1015, 0.76], ["Ge", 0.0772, 0.3866, 0.8124], ["O", 0.6965, 0.435, 0.9252], ["O", 0.0502, 0.3013, 0.8441], ["Si", 0.6789, 0.5521, 0.9414], ["O", 0.3582, 0.687, 0.6076], ["O", 0.3352, 0.1739, 0.7818], ["O", 0.0056, 0.5326, 0.9619], ["Si", 0.3737, 0.8286, 0.6188], ["O", 0.5745, 0.94, 0.7496], ["Ge", 0.0112, 0.9054, 0.8748], ["O", 0.6751, 0.9654, 0.7025], ["Ge", 0.9159, 0.0734, 0.7919], ["N", 0.5301, 0.4694, 0.961], ["O", 0.07, 0.8966, 0.7493], ["O", 0.8587, 0.3338, 0.9244], ["N", 0.7418, 0.2098, 0.7316], ["O", 0.2717, 0.2194, 0.699], ["O", 0.5621, 0.899, 0.9259], ["O", 0.6005, 0.3208, 0.608], ["Ge", 0.6846, 0.697, 0.6294], ["O", 0.3621, 0.5453, 0.8608], ["O", 0.4669, 0.2329, 0.7333], ["O", 0.963, 0.4562, 0.81], ["Ge", 0.7098, 0.3778, 0.6758], ["Si", 0.8296, 0.3919, 0.7318], ["Ge", 0.1989, 0.8682, 0.6466], ["Si", 0.5192, 0.3734, 0.6273], ["O", 0.9553, 0.695, 0.7883], ["N", 0.87, 0.0062, 0.8265], ["O", 0.3814, 0.5187, 0.9139], ["O", 0.6806, 0.8484, 0.9659], ["O", 0.3477, 0.2944, 0.6288], ["N", 0.2225, 0.04, 0.6535], ["Si", 0.2756, 0.5098, 0.9383], ["Si", 0.4197, 0.6319, 0.8884], ["O", 0.0728, 0.0964, 0.613], ["O", 0.5416, 0.5266, 0.6144], ["O", 0.9204, 0.1819, 0.6982], ["N", 0.5353, 0.6947, 0.7208], ["O", 0.5814, 0.1585, 0.9253], ["Si", 0.7226, 0.7645, 0.8967], ["Si", 0.0305, 0.2191, 0.6216], ["O", 0.3295, 0.9712, 0.7511], ["O", 0.0157, 0.6054, 0.9102], ["O", 0.2133, 0.9505, 0.7029], ["O", 0.7036, 0.3105, 0.9685], ["Ge", 0.3066, 0.7271, 0.7897], ["Ge", 0.2587, 0.2626, 0.7974], ["Si", 0.5452, 0.8538, 0.7215], ["O", 0.3606, 0.1588, 0.9647], ["O", 0.0052, 0.5504, 0.6089], ["Ge", 0.7153, 0.0029, 0.6328], ["O", 0.1052, 0.8218, 0.8755], ["O", 0.9925, 0.9882, 0.9641], ["O", 0.0326, 0.7393, 0.6546], ["Ge", 0.9224, 0.6023, 0.6319], ["O", 0.8111, 0.6793, 0.7457], ["O", 0.5626, 0.1461, 0.7742], ["Ge", 0.8178, 0.6538, 0.7095], ["Si", 0.7596, 0.133, 0.7035], ["O", 0.3643, 0.2157, 0.9171], ["O", 0.5095, 0.9716, 0.6079], ["O", 0.1355, 0.357, 0.6062], ["Ge", 0.4051, 0.0919, 0.9327], ["O", 0.7882, 0.1114, 0.7796], ["O", 0.8529, 0.4624, 0.6547], ["O", 0.8807, 0.9034, 0.7777], ["O", 0.8207, 0.8928, 0.9175], ["N", 0.696, 0.1858, 0.6738], ["Ge", 0.3827, 0.3194, 0.9464], ["Si", 0.3918, 0.5761, 0.7436], ["Si", 0.9988, 0.4827, 0.9308], ["O", 0.2523, 0.5531, 0.7273], ["N", 0.3472, 0.8418, 0.6528], ["Si", 0.4223, 0.1361, 0.7605], ["N", 0.0837, 0.2565, 0.7874], ["O", 0.5829, 0.7493, 0.8832], ["O", 0.25, 0.5453, 0.815], ["N", 0.4997, 0.0108, 0.8656]]}, "structure_after_r2scan": {"lattice_angstrom": [[9.567, 5.524, 0.0], [-9.567, 5.524, 0.0], [0.0, 0.0, 49.025]], "sites_fractional": [["Ga", 0.9984, 0.509, 0.5728], ["Ga", 0.1752, 0.842, 0.5727], ["Ga", 0.008, 0.0105, 0.5724], ["Ga", 0.1653, 0.342, 0.5707], ["Ga", 0.3346, 0.6687, 0.5704], ["Ga", 0.3324, 0.163, 0.5679], ["Ga", 0.5014, 0.5047, 0.5727], ["Ga", 0.6649, 0.8371, 0.5742], ["Ga", 0.5012, 0.9992, 0.5708], ["Ga", 0.6584, 0.3347, 0.5726], ["Ga", 0.83, 0.6685, 0.5757], ["Ga", 0.8365, 0.1721, 0.5718], ["N", 0.1672, 0.6709, 0.5586], ["N", 0.3391, 0.9986, 0.5563], ["N", 0.1669, 0.1746, 0.558], ["N", 0.3361, 0.5027, 0.5592], ["N", 0.5042, 0.8349, 0.5577], ["N", 0.4945, 0.337, 0.5581], ["N", 0.6673, 0.6715, 0.5604], ["N", 0.8366, 0.0033, 0.5603], ["N", 0.6683, 0.1706, 0.5605], ["N", 0.8264, 0.5023, 0.56], ["N", 0.0026, 0.8381, 0.5621], ["N", 0.9962, 0.3407, 0.5586], ["Ga", 0.1665, 0.6671, 0.5194], ["Ga", 0.3339, 0.9984, 0.5179], ["Ga", 0.166, 0.1677, 0.5186], ["Ga", 0.3344, 0.5004, 0.5192], ["Ga", 0.501, 0.8335, 0.5189], ["Ga", 0.4998, 0.3347, 0.5188], ["Ga", 0.6672, 0.6678, 0.5202], ["Ga", 0.8332, 0.9997, 0.5199], ["Ga", 0.6668, 0.1673, 0.5197], ["Ga", 0.8325, 0.5006, 0.5201], ["Ga", 0.0002, 0.8334, 0.5205], ["Ga", 0.999, 0.3347, 0.5192], ["N", 0.0, 0.5, 0.5063], ["N", 0.1667, 0.8333, 0.5063], ["N", 0.0, 0.0, 0.5063], ["N", 0.1667, 0.3333, 0.5063], ["N", 0.3333, 0.6667, 0.5063], ["N", 0.3333, 0.1667, 0.5063], ["N", 0.5, 0.5, 0.5063], ["N", 0.6667, 0.8333, 0.5063], ["N", 0.5, 0.0, 0.5063], ["N", 0.6667, 0.3333, 0.5063], ["N", 0.8333, 0.6667, 0.5063], ["N", 0.8333, 0.1667, 0.5063], ["Ga", 0.0, 0.5, 0.4664], ["Ga", 0.1667, 0.8333, 0.4664], ["Ga", 0.0, 0.0, 0.4664], ["Ga", 0.1667, 0.3333, 0.4664], ["Ga", 0.3333, 0.6667, 0.4664], ["Ga", 0.3333, 0.1667, 0.4664], ["Ga", 0.5, 0.5, 0.4664], ["Ga", 0.6667, 0.8333, 0.4664], ["Ga", 0.5, 0.0, 0.4664], ["Ga", 0.6667, 0.3333, 0.4664], ["Ga", 0.8333, 0.6667, 0.4664], ["Ga", 0.8333, 0.1667, 0.4664], ["N", 0.1667, 0.6667, 0.4533], ["N", 0.3333, 1.0, 0.4533], ["N", 0.1667, 0.1667, 0.4533], ["N", 0.3333, 0.5, 0.4533], ["N", 0.5, 0.8333, 0.4533], ["N", 0.5, 0.3333, 0.4533], ["N", 0.6667, 0.6667, 0.4533], ["N", 0.8333, 1.0, 0.4533], ["N", 0.6667, 0.1667, 0.4533], ["N", 0.8333, 0.5, 0.4533], ["N", 0.0, 0.8333, 0.4533], ["N", 1.0, 0.3333, 0.4533], ["Ga", 0.1667, 0.6667, 0.4134], ["Ga", 0.3333, 1.0, 0.4134], ["Ga", 0.1667, 0.1667, 0.4134], ["Ga", 0.3333, 0.5, 0.4134], ["Ga", 0.5, 0.8333, 0.4134], ["Ga", 0.5, 0.3333, 0.4134], ["Ga", 0.6667, 0.6667, 0.4134], ["Ga", 0.8333, 1.0, 0.4134], ["Ga", 0.6667, 0.1667, 0.4134], ["Ga", 0.8333, 0.5, 0.4134], ["Ga", 0.0, 0.8333, 0.4134], ["Ga", 1.0, 0.3333, 0.4134], ["N", 0.0, 0.5, 0.4003], ["N", 0.1667, 0.8333, 0.4003], ["N", 0.0, 0.0, 0.4003], ["N", 0.1667, 0.3333, 0.4003], ["N", 0.3333, 0.6667, 0.4003], ["N", 0.3333, 0.1667, 0.4003], ["N", 0.5, 0.5, 0.4003], ["N", 0.6667, 0.8333, 0.4003], ["N", 0.5, 0.0, 0.4003], ["N", 0.6667, 0.3333, 0.4003], ["N", 0.8333, 0.6667, 0.4003], ["N", 0.8333, 0.1667, 0.4003], ["Ga", 0.0, 0.5, 0.3604], ["Ga", 0.1667, 0.8333, 0.3604], ["Ga", 0.0, 0.0, 0.3604], ["Ga", 0.1667, 0.3333, 0.3604], ["Ga", 0.3333, 0.6667, 0.3604], ["Ga", 0.3333, 0.1667, 0.3604], ["Ga", 0.5, 0.5, 0.3604], ["Ga", 0.6667, 0.8333, 0.3604], ["Ga", 0.5, 0.0, 0.3604], ["Ga", 0.6667, 0.3333, 0.3604], ["Ga", 0.8333, 0.6667, 0.3604], ["Ga", 0.8333, 0.1667, 0.3604], ["N", 0.1667, 0.6667, 0.3473], ["N", 0.3333, 1.0, 0.3473], ["N", 0.1667, 0.1667, 0.3473], ["N", 0.3333, 0.5, 0.3473], ["N", 0.5, 0.8333, 0.3473], ["N", 0.5, 0.3333, 0.3473], ["N", 0.6667, 0.6667, 0.3473], ["N", 0.8333, 1.0, 0.3473], ["N", 0.6667, 0.1667, 0.3473], ["N", 0.8333, 0.5, 0.3473], ["N", 0.0, 0.8333, 0.3473], ["N", 1.0, 0.3333, 0.3473], ["H", 0.3333, 1.0, 0.3265], ["H", 0.1667, 0.1667, 0.3265], ["H", 0.3333, 0.5, 0.3265], ["H", 0.5, 0.8333, 0.3265], ["H", 0.6667, 0.6667, 0.3265], ["H", 0.6667, 0.1667, 0.3265], ["H", 0.8333, 0.5, 0.3265], ["H", 0.0, 0.8333, 0.3265], ["H", 1.0, 0.3333, 0.3265], ["Ga", 0.9962, 0.498, 0.9984], ["Ga", 0.1641, 0.8279, 0.0015], ["Ga", 0.9987, 0.9974, 0.0006], ["Ga", 0.1715, 0.3337, 0.9992], ["Ga", 0.3352, 0.6692, 0.9952], ["Ga", 0.3366, 0.1604, 0.0026], ["Ga", 0.5033, 0.4959, 0.999], ["Ga", 0.6646, 0.8284, 0.0045], ["Ga", 0.501, 0.9962, 0.0048], ["Ga", 0.6673, 0.3282, 0.003], ["Ga", 0.831, 0.6622, 0.9983], ["Ga", 0.8249, 0.1575, 0.998], ["N", 0.1677, 0.6617, 0.0118], ["N", 0.3309, 0.9936, 0.0143], ["N", 0.1686, 0.1661, 0.0118], ["N", 0.3358, 0.5014, 0.0109], ["N", 0.495, 0.8233, 0.0145], ["N", 0.4993, 0.3293, 0.0142], ["N", 0.6651, 0.6608, 0.0137], ["N", 0.8338, 0.9988, 0.0141], ["N", 0.6685, 0.1624, 0.0154], ["N", 0.8339, 0.5004, 0.0133], ["N", 0.9975, 0.829, 0.0128], ["N", 0.9986, 0.3275, 0.0096], ["Ga", 0.1676, 0.6655, 0.0523], ["Ga", 0.3326, 0.9991, 0.0541], ["Ga", 0.1665, 0.167, 0.0528], ["Ga", 0.3344, 0.5017, 0.0518], ["Ga", 0.4981, 0.8304, 0.0538], ["Ga", 0.5004, 0.3337, 0.0536], ["Ga", 0.6666, 0.6649, 0.0532], ["Ga", 0.8338, 0.0011, 0.0534], ["Ga", 0.668, 0.1666, 0.0541], ["Ga", 0.8342, 0.5013, 0.0529], ["Ga", 0.9989, 0.8321, 0.053], ["Ga", 0.9993, 0.3324, 0.0517], ["N", 0.0, 0.5, 0.066], ["N", 0.1667, 0.8333, 0.066], ["N", 0.0, 0.0, 0.066], ["N", 0.1667, 0.3333, 0.066], ["N", 0.3333, 0.6667, 0.066], ["N", 0.3333, 0.1667, 0.066], ["N", 0.5, 0.5, 0.066], ["N", 0.6667, 0.8333, 0.066], ["N", 0.5, 0.0, 0.066], ["N", 0.6667, 0.3333, 0.066], ["N", 0.8333, 0.6667, 0.066], ["N", 0.8333, 0.1667, 0.066], ["Ga", 0.0, 0.5, 0.106], ["Ga", 0.1667, 0.8333, 0.106], ["Ga", 0.0, 0.0, 0.106], ["Ga", 0.1667, 0.3333, 0.106], ["Ga", 0.3333, 0.6667, 0.106], ["Ga", 0.3333, 0.1667, 0.106], ["Ga", 0.5, 0.5, 0.106], ["Ga", 0.6667, 0.8333, 0.106], ["Ga", 0.5, 0.0, 0.106], ["Ga", 0.6667, 0.3333, 0.106], ["Ga", 0.8333, 0.6667, 0.106], ["Ga", 0.8333, 0.1667, 0.106], ["N", 0.1667, 0.6667, 0.119], ["N", 0.3333, 1.0, 0.119], ["N", 0.1667, 0.1667, 0.119], ["N", 0.3333, 0.5, 0.119], ["N", 0.5, 0.8333, 0.119], ["N", 0.5, 0.3333, 0.119], ["N", 0.6667, 0.6667, 0.119], ["N", 0.8333, 1.0, 0.119], ["N", 0.6667, 0.1667, 0.119], ["N", 0.8333, 0.5, 0.119], ["N", 0.0, 0.8333, 0.119], ["N", 1.0, 0.3333, 0.119], ["Ga", 0.1667, 0.6667, 0.1589], ["Ga", 0.3333, 1.0, 0.1589], ["Ga", 0.1667, 0.1667, 0.1589], ["Ga", 0.3333, 0.5, 0.1589], ["Ga", 0.5, 0.8333, 0.1589], ["Ga", 0.5, 0.3333, 0.1589], ["Ga", 0.6667, 0.6667, 0.1589], ["Ga", 0.8333, 1.0, 0.1589], ["Ga", 0.6667, 0.1667, 0.1589], ["Ga", 0.8333, 0.5, 0.1589], ["Ga", 0.0, 0.8333, 0.1589], ["Ga", 1.0, 0.3333, 0.1589], ["N", 0.0, 0.5, 0.172], ["N", 0.1667, 0.8333, 0.172], ["N", 0.0, 0.0, 0.172], ["N", 0.1667, 0.3333, 0.172], ["N", 0.3333, 0.6667, 0.172], ["N", 0.3333, 0.1667, 0.172], ["N", 0.5, 0.5, 0.172], ["N", 0.6667, 0.8333, 0.172], ["N", 0.5, 0.0, 0.172], ["N", 0.6667, 0.3333, 0.172], ["N", 0.8333, 0.6667, 0.172], ["N", 0.8333, 0.1667, 0.172], ["Ga", 0.0, 0.5, 0.2119], ["Ga", 0.1667, 0.8333, 0.2119], ["Ga", 0.0, 0.0, 0.2119], ["Ga", 0.1667, 0.3333, 0.2119], ["Ga", 0.3333, 0.6667, 0.2119], ["Ga", 0.3333, 0.1667, 0.2119], ["Ga", 0.5, 0.5, 0.2119], ["Ga", 0.6667, 0.8333, 0.2119], ["Ga", 0.5, 0.0, 0.2119], ["Ga", 0.6667, 0.3333, 0.2119], ["Ga", 0.8333, 0.6667, 0.2119], ["Ga", 0.8333, 0.1667, 0.2119], ["N", 0.1667, 0.6667, 0.225], ["N", 0.3333, 1.0, 0.225], ["N", 0.1667, 0.1667, 0.225], ["N", 0.3333, 0.5, 0.225], ["N", 0.5, 0.8333, 0.225], ["N", 0.5, 0.3333, 0.225], ["N", 0.6667, 0.6667, 0.225], ["N", 0.8333, 1.0, 0.225], ["N", 0.6667, 0.1667, 0.225], ["N", 0.8333, 0.5, 0.225], ["N", 0.0, 0.8333, 0.225], ["N", 1.0, 0.3333, 0.225], ["H", 0.3333, 1.0, 0.2458], ["H", 0.1667, 0.1667, 0.2458], ["H", 0.3333, 0.5, 0.2458], ["H", 0.5, 0.8333, 0.2458], ["H", 0.6667, 0.6667, 0.2458], ["H", 0.6667, 0.1667, 0.2458], ["H", 0.8333, 0.5, 0.2458], ["H", 0.0, 0.8333, 0.2458], ["H", 1.0, 0.3333, 0.2458], ["O", 0.3306, 0.7144, 0.9006], ["Si", 0.3647, 0.5338, 0.8278], ["Si", 0.221, 0.1209, 0.6249], ["N", 0.8013, 0.6758, 0.9601], ["N", 0.812, 0.6659, 0.6148], ["O", 0.5025, 0.9677, 0.9686], ["O", 0.1123, 0.4457, 0.9251], ["O", 0.6426, 0.6218, 0.9156], ["O", 0.8146, 0.7638, 0.8733], ["O", 0.9602, 0.4282, 0.7195], ["O", 0.7778, 0.109, 0.9612], ["O", 0.8564, 0.1514, 0.611], ["Si", 0.9413, 0.0941, 0.6754], ["N", 0.7267, 0.4331, 0.7089], ["Si", 0.5069, 0.6103, 0.6881], ["O", 0.3096, 0.9048, 0.93], ["O", 0.3922, 0.6313, 0.6707], ["Si", 0.948, 0.5388, 0.7831], ["O", 0.2405, 0.3647, 0.9577], ["Si", 0.1092, 0.5667, 0.7161], ["Ge", 0.7136, 0.767, 0.8227], ["O", 0.2125, 0.8251, 0.6102], ["N", 0.0221, 0.0742, 0.8799], ["Si", 0.1755, 0.0563, 0.6871], ["O", 0.5107, 0.6763, 0.8221], ["Si", 0.381, 0.8015, 0.9301], ["N", 0.3279, 0.6659, 0.9549], ["Ge", 0.3824, 0.3303, 0.7224], ["Si", 0.1623, 0.8662, 0.7329], ["Si", 0.6347, 0.9697, 0.9537], ["O", 0.3775, 0.8142, 0.7056], ["Si", 0.3109, 0.7143, 0.6787], ["Si", 0.6979, 0.301, 0.9358], ["O", 0.3524, 0.3896, 0.8167], ["O", 0.381, 0.6588, 0.7688], ["Ge", 0.9982, 0.1139, 0.8455], ["O", 0.0416, 0.2218, 0.6545], ["O", 0.8152, 0.9822, 0.6567], ["O", 0.6354, 0.6688, 0.6645], ["O", 0.8241, 0.4348, 0.7622], ["O", 0.0122, 0.0126, 0.6885], ["Si", 0.8987, 0.7743, 0.7654], ["O", 0.4794, 0.4577, 0.6961], ["N", 0.6664, 0.8389, 0.6134], ["O", 0.1044, 0.7025, 0.7281], ["O", 0.2658, 0.0641, 0.5995], ["O", 0.1427, 0.1173, 0.8273], ["N", 0.6335, 0.1141, 0.6491], ["Ge", 0.0734, 0.6577, 0.8777], ["O", 0.1038, 0.5854, 0.7729], ["O", 0.1468, 0.6066, 0.6839], ["N", 0.3538, 0.4091, 0.7504], ["Ge", 0.8295, 0.8466, 0.9508], ["N", 0.424, 0.06, 0.8717], ["O", 0.5617, 0.3668, 0.6571], ["Si", 0.6405, 0.0851, 0.7596], ["Ge", 0.0472, 0.368, 0.8121], ["O", 0.6836, 0.4306, 0.9246], ["O", 0.0156, 0.2844, 0.844], ["Si", 0.6668, 0.5469, 0.9413], ["O", 0.346, 0.6778, 0.6074], ["O", 0.3061, 0.1558, 0.7829], ["O", 0.9924, 0.5234, 0.9622], ["Si", 0.3578, 0.817, 0.6193], ["O", 0.5491, 0.9247, 0.7489], ["Ge", 0.9912, 0.907, 0.8778], ["O", 0.6465, 0.9499, 0.7008], ["Ge", 0.8852, 0.0531, 0.7921], ["N", 0.5184, 0.4651, 0.9608], ["O", 0.0374, 0.8765, 0.7478], ["O", 0.8458, 0.3291, 0.9244], ["N", 0.7151, 0.1922, 0.7313], ["O", 0.2611, 0.2121, 0.6977], ["O", 0.5523, 0.8949, 0.9256], ["O", 0.5875, 0.3111, 0.6071], ["Ge", 0.6733, 0.6927, 0.6294], ["O", 0.3368, 0.5345, 0.8611], ["O", 0.4414, 0.2164, 0.7343], ["O", 0.9338, 0.4382, 0.8096], ["Ge", 0.6957, 0.3579, 0.6748], ["Si", 0.8045, 0.3735, 0.7316], ["Ge", 0.183, 0.8572, 0.6471], ["Si", 0.5093, 0.366, 0.6267], ["O", 0.93, 0.6783, 0.7876], ["N", 0.8378, 0.9855, 0.8265], ["O", 0.3671, 0.5126, 0.9139], ["O", 0.6713, 0.8455, 0.9657], ["O", 0.3377, 0.2839, 0.6271], ["N", 0.2084, 0.0303, 0.6533], ["Si", 0.2633, 0.5063, 0.9384], ["Si", 0.4012, 0.6235, 0.8882], ["O", 0.0611, 0.0903, 0.6129], ["O", 0.531, 0.5187, 0.6133], ["O", 0.8939, 0.1638, 0.6985], ["N", 0.5124, 0.6818, 0.7203], ["O", 0.5692, 0.154, 0.9243], ["Si", 0.7051, 0.7552, 0.8964], ["Si", 0.0198, 0.2139, 0.6222], ["O", 0.2984, 0.9546, 0.7517], ["O", 0.003, 0.6012, 0.9112], ["O", 0.1928, 0.9377, 0.7027], ["O", 0.6824, 0.3028, 0.9678], ["Ge", 0.276, 0.7077, 0.7892], ["Ge", 0.2236, 0.2346, 0.7999], ["Si", 0.5208, 0.8399, 0.7206], ["O", 0.3479, 0.1552, 0.964], ["O", 0.9956, 0.5478, 0.6085], ["Ge", 0.6989, 0.9969, 0.6338], ["O", 0.0919, 0.8318, 0.8821], ["O", 0.9817, 0.9837, 0.9634], ["O", 0.0149, 0.7314, 0.6545], ["Ge", 0.9082, 0.5925, 0.632], ["O", 0.7792, 0.658, 0.746], ["O", 0.5349, 0.127, 0.7744], ["Ge", 0.781, 0.63, 0.7098], ["Si", 0.7314, 0.118, 0.7023], ["O", 0.3517, 0.2138, 0.9166], ["O", 0.4922, 0.9592, 0.6077], ["O", 0.129, 0.3508, 0.6067], ["Ge", 0.3928, 0.088, 0.9314], ["O", 0.7621, 0.095, 0.7792], ["O", 0.838, 0.4478, 0.6532], ["O", 0.8535, 0.8852, 0.7777], ["O", 0.8048, 0.8842, 0.9172], ["N", 0.6755, 0.175, 0.6737], ["Ge", 0.3704, 0.3153, 0.9461], ["Si", 0.3681, 0.5626, 0.743], ["Si", 0.9862, 0.4768, 0.931], ["O", 0.2287, 0.5377, 0.7263], ["N", 0.326, 0.8234, 0.6529], ["Si", 0.3944, 0.119, 0.7614], ["N", 0.0554, 0.2343, 0.7884], ["O", 0.5653, 0.738, 0.8826], ["O", 0.22, 0.5251, 0.8149], ["N", 0.4499, 0.0508, 0.8504]]}, "definitions": "The barrier for holes is the channel's valence edge less the insulator's, and that for electrons is the insulator's conduction edge less the channel's. By our own rule, the glass's valence edge passes over one filled level for every 20 anions, which in oxides usually puts it 0.2 to 0.7 eV under the highest, and with nitrogen can put it further. Its conduction edge passes over up to as many empty levels that are spread over fewer than ten atoms.", "notes_on_the_results": {"why_null": "Most of this design's stacks have no gap, so charge can cross their interfaces and pin the line-up. The mean barriers are left null, as are those of each stack with no gap."}, "run_times": ["r²SCAN and HSE06 on the channel's crystal (4 atoms): 11 s on 16 vCPUs (Intel Xeon).", "melt, quench and vibrations of the glass with PET-MAD, 6 runs (118 atoms): 2,638 to 5,033 s each on 4 vCPUs (AMD EPYC).", "r²SCAN relaxation of the glass in the DFT code, 6 runs (118 atoms): 192 to 680 s each on 16 vCPUs (AMD EPYC, Intel Xeon).", "levels of the glass in the DFT code, once with HSE06 and twice with dielectric-dependent PBE0, 6 runs (118 atoms): 280 to 522 s each on 16 vCPUs (AMD EPYC, Intel Xeon).", "melt and quench of the insulator on the channel with PET-MAD, 10 runs (303 atoms): 642 to 4,480 s each on 16 vCPUs (AMD EPYC, Intel Xeon).", "r²SCAN relaxation of the stack in the DFT code, 10 runs (393 atoms): 382 to 1,134 s each on 16 vCPUs (AMD EPYC, Intel Xeon)."]}